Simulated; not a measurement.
{"formula": "CsW3Cl9", "space_group": "P-3", "property": "lattice thermal conductivity", "of": {"temperature_K": 300}, "method": {"name": "the phonons' Boltzmann equation with three-phonon, four-phonon and isotope scattering but none by spins, and wave-like tunnelling between branches, on forces from r²SCAN+U+rVV10", "program": "The DFT code, phono3py 4.13 and FourPhonon 1.3, with our own scripts for the force constants", "known_error": "In our test of r²SCAN near 300 K on 44 crystals that are bonded in three dimensions, it lay typically 13% above single crystals' measured values and 50% above polycrystals', and one in ten was off by a factor of 2. None of those was a metal or a magnet, or held hydrogen."}, "notes": ["The crystal is taken as perfectly ordered, and any mixing of its elements on one kind of site, as in a solid solution, would usually lower the conductivity, and greatly if their masses differ widely.", "The conductivity is a mean over directions, for the perfect lattice as it is at 0 K, whether or not that survives to this temperature.", "The force constants were fitted to the forces in 54 randomly displaced supercells, with Born charges found by perturbation theory with PBEsol+U, on the crystal as relaxed in that, with a U of 6.2 eV on W.", "The strongest bonds set the cubic forces' share, which says little of a loosely held atom.", "The carriers' medians are weighted by the heat that each mode carries, and that of the free path needn't be the product of the other two. These medians follow whichever modes still carry the heat, so more scattering can raise them.", "Branches are counted from the lowest at each wavevector.", "The phonons' mesh has 175 wavevectors, and a listed mode's share of the heat is that of all its equivalent wavevectors together. The modes nearest Γ also stand for the longer waves that the mesh misses, so their shares, and those of the lowest frequencies, depend on the mesh. The four-phonon rates are sampled at random, so the lifetime and share of a mode that is scattered mostly that way can be far off.", "Tunnelling between branches is in the conductivity, and is left out of the shares of the heat and of the medians.", "An element's sites are numbered in the order in which the structure lists them.", "The heat capacity and the diffusivity too are the vibrations' alone.", "Wavevectors q are in the reciprocal axes of the conventional cell.", "The values leave out spin–orbit coupling.", "The remaining notes are on the crystal's structure and ground state.", "The magnetic orders were compared without spin–orbit coupling, which is strong on W, and can change which is lowest.", "r²SCAN+U+rVV10 can choose the wrong magnetic order, or give one to a crystal that really has none."], "caution": "The crystal's structure or ground state is in some doubt; see the notes after the results.", "values": {"conductivity_W_per_m_K": 0.65, "conductivity_by_axis_W_per_m_K": {"a": 0.69, "b": 0.69, "c": 0.57}, "isotopically_pure_conductivity_W_per_m_K": 0.66, "conductivity_in_100_nm_grains_W_per_m_K": 0.53, "conductivity_by_axis_within_one_100_nm_grain_W_per_m_K": {"a": 0.56, "b": 0.56, "c": 0.48}, "frequency_below_which_heat_is_carried_in_100_nm_grains_cm-1": {"50%": 22, "90%": 62}, "percent_of_heat_by_the_lowest_three_branches_in_100_nm_grains": 78, "lattice_thermal_diffusivity_mm2_per_s": 0.42, "isochoric_heat_capacity_MJ_per_m3_K": 1.53, "heat_carriers": {"median_free_path_nm": 21, "median_speed_km_per_s": 1.4, "median_lifetime_ps": 14, "percent_of_heat_capacity_that_carries_half_the_heat": 0.68}, "frequency_below_which_heat_is_carried_cm-1": {"50%": 21, "90%": 53}, "percent_of_heat_by_frequency_cm-1": {"0 to 10": 6, "10 to 20": 38, "20 to 30": 33, "30 to 40": 8, "40 to 50": 3, "50 to 60": 2, "60 to 70": 1, "70 to 80": 1, "80 to 90": 3, "over 90": 4}, "percent_of_heat_by_branch": {"1": 29, "2": 26, "3": 27, "4": 3, "5": 1, "6": 2, "7 to 78": 12}, "modes_that_carry_the_most_heat": [{"branch": 3, "at": "q = (1/5, 0, 0)", "equivalent_wavevectors": 6, "frequency_cm-1": 20, "speed_km_per_s": 2.2, "lifetime_ps": 24, "percent_of_heat": 9.0}, {"branch": 1, "at": "q = (1/5, 0, 0)", "equivalent_wavevectors": 6, "frequency_cm-1": 9, "speed_km_per_s": 1.3, "lifetime_ps": 34, "percent_of_heat": 4.7}, {"branch": 2, "at": "q = (1/5, 0, 1/7)", "equivalent_wavevectors": 6, "frequency_cm-1": 15, "speed_km_per_s": 1.7, "lifetime_ps": 24, "percent_of_heat": 4.2}, {"branch": 3, "at": "q = (0, 1/5, 1/7)", "equivalent_wavevectors": 6, "frequency_cm-1": 23, "speed_km_per_s": 2.1, "lifetime_ps": 14, "percent_of_heat": 3.8}, {"branch": 3, "at": "q = (1/5, 0, 1/7)", "equivalent_wavevectors": 6, "frequency_cm-1": 23, "speed_km_per_s": 2.0, "lifetime_ps": 13, "percent_of_heat": 3.3}, {"branch": 2, "at": "q = (0, 1/5, 1/7)", "equivalent_wavevectors": 6, "frequency_cm-1": 14, "speed_km_per_s": 1.6, "lifetime_ps": 19, "percent_of_heat": 3.3}, {"branch": 2, "at": "q = (1/5, 0, 0)", "equivalent_wavevectors": 6, "frequency_cm-1": 13, "speed_km_per_s": 1.5, "lifetime_ps": 18, "percent_of_heat": 3.2}, {"branch": 3, "at": "q = (0, 0, 1/7)", "equivalent_wavevectors": 2, "frequency_cm-1": 14, "speed_km_per_s": 2.5, "lifetime_ps": 29, "percent_of_heat": 3.2}], "heat_capacity_weighted_anharmonic_linewidth_percent_of_frequency": 1.7, "cubic_forces_at_classical_thermal_displacements_percent_of_harmonic": 18, "four_phonon_percent_of_heat_carrying_phonons_scattering": 15, "tunnelling_percent_of_conductivity": 15}, "structure": {"cell": {"a": 9.34, "c": 8.594}, "sites": [["Cs", "2d", "1/3", "2/3", 0.1214], ["W", "6g", 0.0375, 0.2086, 0.6468], ["Cl", "6g", 0.0407, 0.2287, 0.1749], ["Cl", "6g", 0.0767, 0.4359, 0.8091], ["Cl", "6g", 0.1472, 0.7283, 0.4999]], "relaxed_in": "r²SCAN+U+rVV10 (U = 3 eV on W)", "starting_structure": "a calculated one from the Materials Project"}, "ground_state": {"method": "r²SCAN+U+rVV10", "program": "dft", "energy_above_hull_meV_per_atom": 134, "magnetic_order": "ferrimagnetic"}, "notes_on_the_results": {"notes": ["The forces are those of the ferrimagnetic state that was calculated, at 0 K. Its spins or orbitals then have less symmetry than the crystal, so the fit averages the force constants over their domains, and misses the harmonic forces by 6.6%. Heat that the spins carry is left out, and so is their scattering of phonons. That scattering would lower the lattice's part, above all where the spins are disordered. In our test at 300 K, MnF₂, MnO and MnTe, and NiO and Fe₂O₃ with a U, came out at 0.7 to 1.4 times their measured conductivities, but Cr₂O₃ at 3.4 times.", "The conductivity would be 18% higher without four-phonon scattering, and unchanged in the relaxation-time approximation.", "Our own correction for the longest sound waves, which phono3py's mesh samples poorly, gives 16% of the conductivity.", "The grains' walls are taken to scatter every phonon. The conductivity in grains includes 0.10 W/(m K) of tunnelling, which was calculated again with the walls' scattering added to the modes' widths. The values by axis within one grain include tunnelling.", "Tunnelling isn't calculated again for the mean values without four-phonon scattering and with one isotope of each element, but is held at 0.10 W/(m K).", "By the fitted force constants, the lowest optical mode at Γ is 34 cm⁻¹, with 56% of its kinetic energy on Cs, 26% on Cl (12% on Cl3 and 11% on Cl2) and 17% on W; and the lowest mode of the waves that double the cell, at M, is 20 cm⁻¹, with 57% of its kinetic energy on W, 32% on Cl (11% on Cl1 and 11% on Cl3) and 11% on Cs. Under 40 cm⁻¹ the fit can be off by tens of cm⁻¹, and can hide a weak instability. A mode can be low because its atoms are heavy, so these shares needn't show which atom is held most loosely.", "A separate calculation of its harmonic spectrum, by frozen waves, found no imaginary mode at its own wavevectors.", "The remaining notes are on the crystal's structure and ground state.", "The lowest calculated mixture of competing phases rests on the fitted energy of W, with which that metal's compounds are usually off by 0.1 eV for each of its atoms, and seldom by over 0.3. Alloys and other metal-rich compounds of W are left out in r²SCAN+U+rVV10, and one of them might lower the mixture.", "Its opposed W moments are equal, as in an antiferromagnet, and it counts as ferrimagnetic only because the cell that was calculated lacks the symmetry that relates their sites in the structure that is given.", "In its magnetic order, a distortion shifts atoms by up to 0.08 Å, which is averaged out in the structure that is given.", "The gap in r²SCAN+U+rVV10 may be too narrow, but a U on Mo or W can also open a gap in a crystal that is really a metal.", "A U works against bonds between atoms of Mo or W, and favours moments in their place: in our tests with r²SCAN, it removed the pairs of MoO₂'s measured structure, and took the real La₂Mo₂O₇ from 9 to 67 meV per atom above the hull. Here such atoms have moments and lie near enough to bond, so those moments, the structure and any gap may be false, and the crystal may seem more stable than it is."]}, "run_times": {"this_property": ["Drawing of randomly displaced supercells: 2 s on 4 vCPUs (AMD EPYC).", "r²SCAN+U+rVV10 single point, 58 runs (spin-polarised): from 22 s (130 atoms, 1 k-point) to 1.8 min (130 atoms, 4 k-points) on 16 vCPUs (AMD EPYC), summing to 44 min.", "PBEsol+U single point, 2 runs (26 atoms, spin-polarised): 26 s (3×3×3 k-mesh) and 70 s (64 k-points) on 16 vCPUs (AMD EPYC).", "PBEsol+U relaxation (26 atoms, 3×3×3 k-mesh, spin-polarised, 7 steps): 44 s on 16 vCPUs (AMD EPYC).", "PBEsol+U single point with band energies, 2 runs (26 atoms, 64 k-points, spin-polarised): 2.4 min (bands at 107 k-points) and 2.5 min (bands at 76 k-points) on 16 vCPUs (AMD EPYC).", "PBEsol+U DFPT permittivity and Born charges with their ground state (26 atoms, 3×3×3 k-mesh, further k-points of its own for the field's response, spin-polarised): 4.2 min on 16 vCPUs (AMD EPYC).", "phono3py and FourPhonon, phonon Boltzmann transport with three-phonon scattering and randomly sampled four-phonon processes, after a fit of force constants to given forces (26 atoms, 175 three-phonon q-points): 3.1 min on 16 vCPUs (Intel Xeon).", "Together these used 15 vCPU-hours."]}}